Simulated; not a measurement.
{"formula": "Ba2TaO3N", "space_group": "Cmcm", "property": "Seebeck coefficient against doping and temperature", "of": {"carriers": "holes"}, "method": {"name": "Boltzmann equation at a constant relaxation time, on r²SCAN's bands with spin–orbit coupling", "program": "The DFT code and BoltzTraP2 26.3.1", "known_error": "In our only tests with gaps over 1 eV in r²SCAN, on three oxides and TiCoSb, whose gaps reach 2.2 eV, it fell short of all 14 measured coefficients, typically by a third."}, "notes": ["BoltzTraP2 interpolated the bands from 178 k-points that symmetry leaves distinct, and misses further points near the edges by about 1 meV.", "Each mass is that of one parabolic band with as many holes and the same conductivity or Seebeck coefficient.", "While one sign of carrier conducts, the coefficient depends on how the relaxation time changes with energy, and not on its length. The second set of values has scattering in proportion to the density of states, which in doped crystals missed measurements by more, nearly always falling short, and sometimes had the wrong sign.", "The highest power factor is sought among the dopings of 10¹⁷ to 10²¹ per cm³ that give the coefficient the carriers' own sign, and leave the Fermi level within 0.5 eV of the gap.", "Doping only moves the Fermi level in the static crystal's bands, which is crude at 10²¹ per cm³. Phonon drag and polarons are left out, and whether the crystal can be so doped or so heated isn't calculated.", "The remaining notes are on the crystal's structure and ground state.", "The gap in r²SCAN is typically 20 to 30% too narrow, by our tests."], "caution": "Some of these results are doubtful; see the notes after them.", "structure": {"cell": {"a": 13.396, "b": 5.854, "c": 5.817}, "sites": [["Ba", "8g", 0.1454, 0.2383, 0.25], ["Ta", "4c", 0, 0.7306, 0.25], ["O", "4a", 0, 0, 0], ["O", "8g", 0.1504, 0.7615, 0.25], ["N", "4b", 0, 0.5, 0]], "relaxed_in": "r²SCAN", "starting_structure": "a calculated one from the Open Quantum Materials Database"}, "values": {"net_doping_per_cm3": [1e+18, 1e+19, 1e+20, 1e+21], "seebeck_coefficient_microvolt_per_K": {"300 K": [529, 331, 136, 20], "600 K": [590, 392, 195, 41], "900 K": [626, 429, 232, 61]}, "seebeck_coefficient_with_scattering_by_density_of_states_microvolt_per_K": {"300 K": [516, 318, 126, 8], "600 K": [575, 377, 180, 19], "900 K": [605, 410, 212, 32]}, "seebeck_coefficient_by_axis_microvolt_per_K": {"a": {"300 K": [417, 217, 15, 110], "600 K": [530, 335, 185, 186], "900 K": [745, 583, 435, 321]}, "b": {"300 K": [529, 331, 137, 17], "600 K": [590, 392, 195, 34], "900 K": [623, 427, 230, 50]}, "c": {"300 K": [529, 330, 136, 21], "600 K": [590, 392, 195, 44], "900 K": [627, 430, 233, 66]}}, "conductivity_over_relaxation_time_1e18_per_ohm_m_s": {"300 K": [0.049, 0.49, 4.7, 31], "600 K": [0.045, 0.44, 4.3, 31], "900 K": [0.041, 0.41, 3.9, 29]}, "conductivity_over_relaxation_time_by_axis_1e18_per_ohm_m_s": {"a": {"300 K": [1.8e-05, 0.00016, 0.00062, 0.0096], "600 K": [7.3e-06, 7e-05, 0.00049, 0.014], "900 K": [7.3e-06, 7.5e-05, 0.00073, 0.024]}, "b": {"300 K": [0.041, 0.41, 3.9, 26], "600 K": [0.037, 0.37, 3.6, 25], "900 K": [0.034, 0.34, 3.3, 23]}, "c": {"300 K": [0.11, 1.1, 10, 68], "600 K": [0.096, 0.96, 9.3, 67], "900 K": [0.088, 0.88, 8.5, 65]}}, "undoped_seebeck_coefficient_microvolt_per_K": {"900 K": -260}, "undoped_seebeck_coefficient_with_scattering_by_density_of_states_microvolt_per_K": {"900 K": -514}, "undoped_seebeck_coefficient_by_axis_microvolt_per_K": {"a": {"900 K": -591}, "b": {"900 K": -395}, "c": {"900 K": -187}}, "undoped_conductivity_over_relaxation_time_1e18_per_ohm_m_s": {"900 K": 0.0025}, "undoped_conductivity_over_relaxation_time_by_axis_1e18_per_ohm_m_s": {"a": {"900 K": 1.2e-06}, "b": {"900 K": 0.0026}, "c": {"900 K": 0.0049}}, "undoped_carriers_of_each_sign_per_cm3": {"900 K": 2.1e+16}, "fermi_level_below_the_valence_band_top_eV": {"300 K": [-0.1, -0.04, 0.04, 0.31], "600 K": [-0.25, -0.13, 0.0, 0.3], "900 K": [-0.41, -0.23, -0.04, 0.29]}, "conductivity_mass_in_electron_masses": {"300 K": [0.58, 0.58, 0.6, 0.9], "600 K": [0.63, 0.63, 0.66, 0.92], "900 K": [0.69, 0.69, 0.71, 0.96]}, "seebeck_mass_in_electron_masses": {"300 K": [1.3, 1.3, 1.1, 0.66], "600 K": [1.1, 1.1, 0.99, 0.69], "900 K": [0.94, 0.94, 0.91, 0.7]}, "highest_power_factor_over_relaxation_time_1e10_W_per_m_K2_s": {"300 K": 9.1, "600 K": 17, "900 K": 23}, "doping_at_that_power_factor_per_cm3": {"300 K": 7e+19, "600 K": 1e+20, "900 K": 2e+20}, "seebeck_coefficient_at_that_power_factor_microvolt_per_K": {"300 K": 170, "600 K": 173, "900 K": 175}, "gap_of_these_bands_eV": 1.37}, "ground_state": {"method": "r²SCAN", "program": "dft", "energy_above_hull_meV_per_atom": 0, "magnetic_order": "none"}, "notes_on_the_results": {"notes": ["The bands have a gap of 1.37 eV, against a gap of 1.39 eV without spin–orbit coupling.", "Within 0.3 eV of their top, the valence bands have maxima at Γ (one valley).", "The undoped values hang on the gap, and the coefficient above all on the assumption that electrons and holes have the same relaxation time. At 900 K they hold only for a perfect crystal, since a real one's defects can outnumber so few carriers. At 300 and 600 K the gap is too wide for the sums to give them.", "The values without an axis are for grains of all orientations side by side. It can conduct under 5% as well along a as it does at best, so the coefficient there is of little use, and a few carriers of the other sign can set it."]}, "run_times": {"this_property": ["r²SCAN+SOC single point with band energies, 3 runs (14 atoms, 36 k-points): from 16 s (bands at 42 k-points) to 33 s (bands at 89 k-points) on 16 vCPUs (AMD EPYC), summing to 72 s.", "BoltzTraP2, band interpolation and Boltzmann transport (14 atoms, 6 bands, 178 irreducible k-points): 3 s on 4 vCPUs (AMD EPYC).", "BoltzTraP2, band interpolation and search for valleys (14 atoms, 6 bands, 178 irreducible k-points): 2 s on 4 vCPUs (AMD EPYC).", "Together these used 20 vCPU-minutes."]}}